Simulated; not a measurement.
{"formula": "Na2O", "space_group": "Fm-3m", "property": "relaxed structure and ground state", "method": {"name": "r²SCAN", "program": "VASP 6.6.1", "in_general": "The crystal is relaxed with density functional theory in VASP, a plane-wave PAW code, using r²SCAN, a meta-GGA functional, with spin. DFT starts from a learned potential's guess (PET-MAD or PET-OMat) where that lies near the starting structure, and from the starting structure too where the guess goes far. A few collinear magnetic orders are tried wherever a moment survives, and the relaxation keeps the starting symmetry unless such an order lowers it. All this is at 0 K, for perfectly ordered crystals, without zero-point energy, spin–orbit coupling, a Hubbard U or long-range dispersion forces. VASP gives the energies, forces and stresses, and our own optimiser moves the atoms and the cell, with the stress corrected for the finite cutoff."}, "structure": {"cell": {"a": 5.482}, "sites": [["Na", "8c", 0.25, 0.25, 0.25], ["O", "4a", 0, 0, 0]], "relaxed_in": "r²SCAN", "starting_structure": "a measured one from the Crystallography Open Database", "before_relaxation": {"space_group": "Fm-3m", "cell": {"a": 5.55}, "sites": [["Na", "8c", 0.25, 0.25, 0.25], ["O", "4a", 0, 0, 0]]}}, "values": {"volume_Å3_per_atom": 13.73, "density_g_per_cm3": 2.5, "formation_energy_eV_per_atom": -1.38, "cohesive_energy_eV_per_atom": 3.03, "band_gap_eV": 2.7, "least_direct_gap_eV": 2.71, "magnetic_order": "none"}, "measured": ["Measured at an unlisted temperature: a = 5.550 Å (Zintl et al., Zeitschrift für Elektrochemie und angewandte physikalische Chemie 40, 588, 1934; COD 1010876). Cells that old were often given in kX units, and so may be 0.2% too short. The relaxed volume is 3.6% smaller."], "notes_on_the_results": {"notes": ["Relaxed Na₂O: space group Fm-3m, 3 atoms in the primitive cell, 13.73 Å³ per atom, 2.50 g/cm³", "Neighbours: Na has 4 O at 2.37 Å [NaO₄ tetrahedron]. O has 8 Na at 2.37 Å [ONa₈ cube]. The shortest Na–Na distance is 2.74 Å.", "Formation energy: −1.380 eV per atom, from bcc Na (space group Im-3m) and O₂ molecules.", "Cohesive energy: 3.03 eV per atom, from free atoms. The elements' own are Na 1.08, O 2.81.", "Magnetism: no moments survive from a start with parallel spins.", "Band gap (r²SCAN): 2.70 eV, indirect, from a point near k = (0.27, 0.27, 0.03) to Γ. The least direct gap is 2.71 eV, at Γ. Here k is in the reciprocal axes of the conventional cell."]}, "run_times": {"this_calculation": ["VASP, r²SCAN single point, 2 runs (3 atoms): 26 s (5×5×5 k-mesh, spin-polarised, light settings) and 27 s (8×8×8 k-mesh) on 4 vCPUs (AMD EPYC).", "The learned potential PET-OMat, finite-difference Hessian to precondition DFT's relaxation (3 atoms): 12 s on 4 vCPUs (AMD EPYC).", "VASP, r²SCAN relaxation (3 atoms, 5×5×5 k-mesh, 3 steps): 66 s on 4 vCPUs (AMD EPYC).", "VASP, r²SCAN single point with band energies (3 atoms, 6×6×6 k-mesh, bands at 82 k-points): 63 s on 4 vCPUs (AMD EPYC).", "Together these used 13 vCPU-minutes."]}}